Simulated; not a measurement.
{"material": "amorphous LaAlO₃", "defect": "As in place of Al", "method": "These results are calculated by density functional theory, in the hybrid HSE06 unless a key names another functional. The film is modelled by 6 periodic cells, with no surface, which were chosen from 8 for a low energy and a wide gap. First the learned potential PET-MAD-S 1.6 quenched them from the melt at about 60 K/ps, with springs to keep hot anions from pairing. r²SCAN then aged each by keeping whichever of over 100 local disturbances lowered it, and r²SCAN+rVV10 relaxed it to zero stress. Plain r²SCAN then relaxed its atoms once more. Each site is a random Al atom of a cell. The film only relaxes about the defect, and isn't melted or annealed with it, so an impurity that was there during growth may be bonded otherwise. Our plane-wave PAW DFT code relaxed each charge at fixed volume and spin, first in r²SCAN (500 eV) from distorted starts and from the neighbouring charges' structures, and then in HSE06 (450 eV) from the best of those, at the k-point (¼, ¼, ¼), with Γ too for the band edges. Spin–orbit coupling and zero-point motion are left out. Charged cells have Kumagai and Oba's correction, and vertical levels that of Gake et al., both in our own code, with the film's dielectric constants from perturbation theory in r²SCAN, at Γ in one to three of its cells.", "known_error": "In our tests, mostly on vacancies, H and main-group guests in oxides and nitrides, a site's thermodynamic level in HSE06 moved by 0.05 eV in VASP at the same structures (root mean square), by 0.2 in a cell four times as large, and by 0.2 with 60% more starts, which moved a mean of six sites by 0.1. Most hardly moved, and a few by 1 eV or more. Those starts moved HSE06's vertical levels by 0.4 eV, and formation energies in both HSE06 and r²SCAN by 0.2, apart from two sites in Si₃N₄. Where we compared them, HSE06's gaps of such cells lay from about 1.5 eV under measured ones (SiO₂ and AlN) to about 1 over (Nb₂O₅), so whether a level near an edge is in a real film's gap isn't settled.", "check_against_measurements": "In HSE06, eleven vertical levels in amorphous oxides were 0.9 eV from measured absorption, photoemission and detrapping energies (root mean square), which misses our bar of 0.6, though an absorption also has the attraction that these leave out. The error in a change was 1.2 eV, against 2.1 for predicting none. HSE06's thermodynamic levels in two silicate glasses failed against redox potentials in melts: under 80% of pairs were in order, and changes were worse than predicting none. A melt compensates each charge and these cells don't, and the errors follow the defect's charge, by about 1 eV for each unit.", "definitions": "A level is the Fermi level at which two relaxed charges are equal in energy, whatever barrier lies between them. A vertical level keeps the atoms of its first charge, and has no attraction between electron and hole. Each method's edges are its own highest filled and lowest empty levels of the same cell with nothing added. They can be tail states, and they and the film's own traps can lie on the miscoordinated atoms that a fast quench leaves. U is the level at which a charge gains an electron less that at which it loses one. It is given only at sites where every carrier is on or beside the defect, and the spin on the As changes in both steps with no bond between anions made or broken, so its mean needn't be the difference of the mean levels. A carrier counts as spread if under about half of it lies in a sphere of 15 atoms' volume. So small a cell can't hold a shallow, hydrogen-like state. A state with no unpaired electron is spin-restricted. Each method has its own state of each charge, which is the lowest that it found, except that one with a spread carrier has to be 0.7 eV lower to count, and one with a carrier trapped elsewhere 0.5 eV. Charges that weren't tried can be lower, as the film itself can trap further carriers. A bond is any contact within 0.45 Å of the covalent radii's sum that no third atom bridges at over 80°. Formation energies have the Fermi level at the method's own valence edge, and exchange atoms with black As and fcc Al. They leave out what the glass itself gained, where undoing the defect shows a gain. If the As held all the change, its formal valence would be the charge plus 3. An atom's spin or share is that in its Voronoi cell.", "charges_tried": ["+2", "+1", "0", "−1"], "site": "2 of 6", "place_angstrom": [7.54, 11.59, 9.66], "bonds_of_the_Al_that_was_there_in_r2scan": "O at 1.74, O at 1.78, O at 1.79, O at 1.79 Å", "the_host_cells_atoms_by_number_of_bonds_in_r2scan": {"Al": {"4": 21}, "La": {"6": 4, "7": 9, "8": 5, "9": 3}, "O": {"3": 17, "4": 43, "5": 3}}, "structure_before_relaxing_made_from_the_r2scan_host": {"lattice_angstrom": [[11.411, -0.065, 0.473], [-0.072, 11.292, -0.058], [0.481, -0.054, 11.593]], "positions_angstrom": {"Al1": [11.92, 5.52, 1.99], "Al2": [7.65, 8.76, 8.84], "Al3": [3.62, 9.73, 10.02], "Al4": [2.26, 4.85, 5.57], "Al5": [9.8, 1.09, 1.59], "Al6": [4.79, 3.87, 7.69], "Al7": [2.15, 7.43, 3.64], "Al8": [1.24, 0.4, 2.74], "Al9": [10.94, 6.61, 10.83], "Al10": [1.24, 2.41, 1.08], "Al11": [5.51, 10.56, 7.52], "Al12": [8.91, 5.59, 6.35], "Al13": [5.72, 2.47, 2.83], "Al14": [5.04, 7.95, 3.65], "Al15": [11.21, 4.38, 7.81], "Al16": [11.03, 9.11, 3.89], "Al17": [5.98, 10.92, 4.45], "Al18": [9.51, 6.64, 3.52], "Al19": [9.07, 0.08, 4.43], "Al20": [2.03, 7.95, 8.75], "La21": [8.03, 2.12, 7.08], "La22": [11.22, 7.58, 7.05], "La23": [10.89, 3.4, 4.6], "La24": [10.33, 2.48, 10.2], "La25": [11.61, 0.79, 6.89], "La26": [2.59, 9.81, 5.88], "La27": [4.68, 11.22, 0.88], "La28": [6.4, 4.93, 4.74], "La29": [2.49, 4.85, 9.91], "La30": [4.94, 7.1, 7.62], "La31": [2.52, 1.21, 9.29], "La32": [8.25, 9.52, 1.08], "La33": [7.91, 5.55, 9.33], "La34": [8.18, 4.66, 1.39], "La35": [7.71, 8.44, 5.52], "La36": [4.89, 7.22, 0.02], "La37": [5.85, 3.12, 10.69], "La38": [0.9, 8.65, 0.45], "La39": [3.65, 1.87, 5.25], "La40": [10.57, 10.08, 9.61], "La41": [3.56, 4.71, 2.23], "O42": [9.11, 0.75, 8.87], "O43": [8.82, 0.12, 2.7], "O44": [9.65, 6.81, 5.29], "O45": [10.56, 2.89, 7.22], "O46": [4.68, 3.48, 3.88], "O47": [9.83, 9.89, 4.88], "O48": [9.22, 5.48, -0.69], "O49": [0.68, 5.33, 6.11], "O50": [7.92, 3.22, 9.22], "O51": [4.08, 0.08, 10.56], "O52": [10.43, 5.29, 2.9], "O53": [11.34, 1.49, 2.53], "O54": [7.36, 6.26, 6.75], "O55": [5.52, 7.23, 5.2], "O56": [8.68, 4.12, 5.49], "O57": [3.75, 9.01, 11.64], "O58": [9.81, 11.26, 0.18], "O59": [1.78, 3.25, 4.93], "O60": [10.53, 8.25, 11.41], "O61": [6.6, 7.56, 9.55], "O62": [9.93, 1.41, 5.13], "O63": [9.84, 5.5, 7.81], "O64": [6.07, 9.25, 0.84], "O65": [1.69, 0.32, 4.42], "O66": [11.75, 6.11, 0.35], "O67": [5.41, 0.83, 3.42], "O68": [0.8, 8.3, 4.4], "O69": [10.1, 8.11, 2.78], "O70": [1.58, 6.9, 2.04], "O71": [3.97, 3.02, 9.0], "O72": [4.21, 9.69, 8.34], "O73": [3.37, 7.13, 9.54], "O74": [4.88, 10.88, 5.86], "O75": [2.4, 1.2, 1.7], "O76": [0.5, 7.11, 8.93], "O77": [2.4, 7.83, 7.04], "O78": [4.92, 2.62, 1.3], "O79": [9.18, 8.35, 8.1], "O80": [8.06, 9.93, 10.06], "O81": [2.54, 0.83, 6.97], "O82": [7.84, 6.34, 3.25], "O83": [6.92, 0.94, 11.19], "O84": [3.41, 8.65, 3.8], "O85": [6.45, 0.52, 8.38], "O86": [5.79, 3.03, 6.52], "O87": [11.96, 4.01, 9.31], "O88": [1.6, 2.62, 10.98], "O89": [6.64, 9.19, 7.42], "O90": [9.86, 2.6, 12.53], "O91": [7.56, -0.02, 5.32], "O92": [5.54, 5.1, 8.67], "O93": [6.94, 5.09, 11.51], "O94": [2.67, 5.9, 4.26], "O95": [6.22, 9.33, 3.75], "O96": [4.9, 6.7, 2.41], "O97": [0.39, 9.89, 7.0], "O98": [1.85, 9.47, 9.71], "O99": [3.58, 5.05, -0.03], "O100": [11.72, 0.84, 9.28], "O101": [1.25, 4.02, 1.84], "O102": [11.96, 10.05, 2.72], "O103": [3.56, 4.73, 6.75], "O104": [7.18, 3.36, 3.02], "As105": [7.54, 11.59, 9.66]}}, "gap_in_hse06_ev": 5.29, "gap_in_r2scan_ev": 4.23, "levels": [{"charges": "+2/+1", "above_valence_edge_in_hse06_ev": 3.57, "below_conduction_edge_in_hse06_ev": 1.73, "above_valence_edge_in_r2scan_ev": 2.64}, {"charges": "+1/0", "above_valence_edge_in_hse06_ev": 1.94, "below_conduction_edge_in_hse06_ev": 3.36, "above_valence_edge_in_r2scan_ev": 1.25}, {"charges": "0/−1", "above_valence_edge_in_hse06_ev": 4.44, "below_conduction_edge_in_hse06_ev": 0.86, "above_valence_edge_in_r2scan_ev": 3.38}, {"charges": "+2/0", "above_valence_edge_in_hse06_ev": 2.75, "below_conduction_edge_in_hse06_ev": 2.54, "above_valence_edge_in_r2scan_ev": 1.95}], "vertical_levels": [{"from_charge": "+1", "to_charge": "+2", "above_valence_edge_in_hse06_ev": 0.72, "below_conduction_edge_in_hse06_ev": 4.57}, {"from_charge": "+1", "to_charge": "0", "above_valence_edge_in_hse06_ev": 4.12, "below_conduction_edge_in_hse06_ev": 1.18}, {"from_charge": "0", "to_charge": "+1", "above_valence_edge_in_hse06_ev": 0.19, "below_conduction_edge_in_hse06_ev": 5.11}, {"from_charge": "−1", "to_charge": "0", "above_valence_edge_in_hse06_ev": 1.69, "below_conduction_edge_in_hse06_ev": 3.6}], "u_by_charge_in_hse06_ev": {"+1": -1.63, "0": 2.5}, "states_in_hse06": [{"charge": "+2", "unpaired_electrons": 0, "lowest_of_the_charges_tried_at_fermi_levels": "below 2.75 eV", "formation_energy_in_r2scan_ev": 1.19, "correction_included_in_hse06_ev": 0.55, "bonds_of_the_added_As": "O at 1.65, O at 1.68, O at 1.70, O at 1.72 Å", "unpaired_electrons_tried_in_either_method": [0], "starts": {"HSE06": 1, "r²SCAN": 7}, "largest_force_ev_per_angstrom": 0.02, "relaxed_positions_of_atoms_that_moved_over_0.15_angstrom": {"La21": [8.06, 2.28, 6.97], "La24": [10.51, 2.54, 10.27], "La32": [8.33, 9.47, 1.25], "La37": [5.79, 3.27, 10.69], "La40": [10.69, 10.0, 9.68], "O50": [7.81, 3.23, 9.11], "O78": [4.98, 2.46, 1.22], "O79": [9.28, 8.37, 8.28], "O80": [7.88, 10.01, 9.95], "O83": [7.04, 1.02, 11.04]}}, {"charge": "+1", "unpaired_electrons": 1, "carriers": "on or beside the defect", "formation_energy_in_r2scan_ev": 3.83, "correction_included_in_hse06_ev": 0.2, "bonds_of_the_added_As": "O at 1.69, O at 1.74, O at 1.88, O at 1.94 Å", "atoms_with_most_spin": [{"atom": "As105", "spin": 0.34}, {"atom": "O80", "spin": 0.23, "from_the_added_atom_angstrom": 1.9, "bonds": "Al at 1.80, As at 1.94, La at 2.49, La at 2.58 Å"}, {"atom": "O85", "spin": 0.22, "from_the_added_atom_angstrom": 1.9, "bonds": "Al at 1.77, As at 1.88, La at 2.59 Å"}], "unpaired_electrons_tried_in_either_method": [1], "starts": {"HSE06": 1, "r²SCAN": 13}, "largest_force_ev_per_angstrom": 0.01, "relaxed_positions_of_atoms_that_moved_over_0.15_angstrom": {"La40": [10.69, 10.01, 9.64], "O42": [8.9, 0.62, 8.88], "O48": [9.16, 5.66, -0.62], "O60": [10.67, 8.32, 11.48], "O78": [5.02, 2.49, 1.2], "O80": [8.28, 9.78, 10.2], "O83": [7.04, 0.94, 11.02], "O85": [6.3, 0.72, 8.26], "As105": [7.36, 11.36, 9.56]}}, {"charge": "0", "unpaired_electrons": 0, "carriers": "on or beside the defect", "lowest_of_the_charges_tried_at_fermi_levels": "above 2.75 eV and below 4.44 eV", "formation_energy_in_r2scan_ev": 5.08, "bonds_of_the_added_As": "O at 1.71, O at 1.76, O at 1.82, Al at 2.59 Å", "other_minima": [{"uncorrected_energy_over_this_in_hse06_ev": 0.17, "unpaired_electrons": 0}], "unpaired_electrons_tried_in_either_method": [0, 2], "starts": {"HSE06": 3, "r²SCAN": 31}, "largest_force_ev_per_angstrom": 0.034, "relaxed_positions_of_atoms_that_moved_over_0.15_angstrom": {"Al9": [11.03, 6.72, 10.94], "La24": [10.19, 2.34, 10.18], "La32": [8.4, 9.47, 1.07], "La36": [5.03, 7.31, 0.05], "La38": [1.13, 8.62, 0.51], "La40": [10.74, 9.96, 9.71], "O42": [8.86, 0.57, 8.89], "O48": [9.13, 5.83, -0.53], "O57": [3.89, 9.05, 11.56], "O60": [10.95, 8.35, 11.63], "O78": [5.03, 2.52, 1.2], "O79": [9.08, 8.42, 7.84], "O80": [8.67, 9.18, 10.37], "O83": [6.97, 0.97, 10.91], "O85": [6.27, 0.72, 8.21], "O87": [11.82, 4.01, 9.44], "O88": [1.76, 2.61, 11.0], "As105": [7.24, 11.31, 9.47]}}, {"charge": "−1", "unpaired_electrons": 1, "carriers": "on or beside the defect", "lowest_of_the_charges_tried_at_fermi_levels": "above 4.44 eV", "formation_energy_in_r2scan_ev": 8.46, "correction_included_in_hse06_ev": 0.01, "bonds_of_the_added_As": "O at 1.75, O at 1.81, La at 3.37, La at 3.42 Å", "atoms_with_most_spin": [{"atom": "As105", "spin": 0.6}, {"atom": "O83", "spin": 0.12, "from_the_added_atom_angstrom": 1.7, "bonds": "As at 1.75, La at 2.40, La at 2.43 Å"}], "unpaired_electrons_tried_in_either_method": [1], "starts": {"HSE06": 1, "r²SCAN": 32}, "largest_force_ev_per_angstrom": 0.033, "relaxed_positions_of_atoms_that_moved_over_0.15_angstrom": {"Al4": [2.33, 5.02, 5.6], "Al13": [5.76, 2.36, 2.67], "La21": [7.9, 1.93, 7.21], "La24": [10.27, 2.35, 10.11], "La25": [11.49, 0.75, 6.97], "La27": [4.56, 10.96, 1.08], "La31": [2.65, 1.16, 9.23], "La32": [8.16, 9.48, 1.2], "La37": [5.73, 3.27, 10.62], "O42": [9.48, 0.66, 8.33], "O43": [8.97, 0.04, 2.74], "O45": [10.84, 3.01, 6.98], "O46": [4.71, 3.42, 3.66], "O48": [9.14, 5.66, -0.65], "O49": [0.81, 5.5, 6.26], "O59": [1.96, 3.46, 4.83], "O64": [6.0, 8.94, 0.88], "O71": [3.87, 3.12, 8.91], "O78": [5.12, 2.31, 1.06], "O79": [9.18, 8.36, 8.27], "O83": [7.47, 0.13, 12.37], "O84": [3.45, 8.73, 3.67], "O85": [6.18, 0.79, 8.14], "O86": [5.64, 3.14, 6.36], "O87": [11.81, 4.04, 9.38], "O88": [1.79, 2.6, 10.95], "O94": [2.73, 6.05, 4.27], "O100": [11.86, 0.83, 9.38], "O103": [3.63, 5.0, 6.79], "As105": [7.51, 11.69, 10.59]}}]}